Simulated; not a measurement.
{"formula": "CuNb3O8", "space_group": "P2_1/c", "property": "the gap and the moments in a hybrid functional", "method": {"name": "a hybrid functional, starting from the crystal as relaxed in r²SCAN", "program": "dft", "settings": {"hybrid": "B3LYP"}, "run_in": "B3LYP", "as_run": ["The DFT code calculated the crystal as relaxed in r²SCAN, with no atom moved, in B3LYP, which has 20% exact exchange at every range, with parameters fitted to molecules."], "in_general": "Bands and any moments are made self-consistent in the hybrid from the ground state's magnetic order, with atoms held and without spin–orbit coupling. The less a crystal screens, the more exact exchange it needs. In our tests against 125 nonmagnetic solids' measured gaps, HSE06 was mostly nearer where PBE0 gave under 5 eV, which averaged 0.5 too wide. PBE0 was nearer above. Beyond 6.5 eV both fell short. The DFT code gives the levels and the moments, and our own scripts find the band edges among them."}, "notes": ["The DFT code calculated the crystal as relaxed in r²SCAN, with no atom moved, in B3LYP, which has 20% exact exchange at every range, with parameters fitted to molecules."], "values": {"band_gap_by_B3LYP_in_eV": 2.14}, "structure": {"cell": {"a": 7.523, "b": 5.047, "c": 15.314, "beta": 107.35}, "sites": [["Cu", "4e", 0.2409, 0.244, 0.0801], ["Nb", "4e", 0.0164, 0.7448, 0.1645], ["Nb", "4e", 0.2478, 0.7494, 0.4242], ["Nb", "4e", 0.4911, 0.2378, 0.3324], ["O", "4e", 0.0032, 0.0692, 0.0987], ["O", "4e", 0.0849, 0.581, 0.7844], ["O", "4e", 0.1475, 0.0734, 0.4527], ["O", "4e", 0.2349, 0.6025, 0.1549], ["O", "4e", 0.2782, 0.0781, 0.8452], ["O", "4e", 0.3507, 0.6028, 0.5387], ["O", "4e", 0.416, 0.0724, 0.2182], ["O", "4e", 0.4585, 0.5737, 0.8995]], "relaxed_in": "r²SCAN", "starting_structure": "a calculated one from the Materials Project"}, "notes_on_the_results": {"notes": ["Band gap (B3LYP): 2.14 eV, indirect, from the zone-boundary point k = (0.5, 0.5, −0.5) to a point near k = (0, 0.25, 0). The least direct gap is 2.22 eV, at a point near k = (0, 0.36, 0). r²SCAN's own gap is 0.85 eV, and its least direct gap is 0.93 eV. Here k is in the reciprocal axes of the conventional cell."]}, "run_times": {"this_calculation": ["B3LYP single point (48 atoms, 32 k-points): 49 s on 32 vCPUs (AMD EPYC).", "B3LYP single point with band energies (48 atoms, 32 k-points, bands at 6 k-points): 3.4 min on 32 vCPUs (Intel Xeon).", "Together these used 2.2 vCPU-hours."]}}